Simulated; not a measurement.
{"formula": "Sc5As2Se", "space_group": "Pnma", "property": "magnetic ground state among collinear orders", "method": {"name": "r²SCAN", "program": "dft", "known_error": "On metals with no moment on V to Ni or in an f shell in our tests, it told rightly whether a magnet has a net moment or is an antiferromagnet in 4 of 7, gave moments to 7 of 18 that have no magnetic order, and made weak magnets' moments several times too large. Its competing phases and elements may have used any of our builds. Put on one zero, their energies agreed within 0.13 meV per atom in nine of ten, but about one magnetic run in fifty ended in another state."}, "values": {"magnetic_order": "none", "kind_of_order_is_decided_in_this_method": true, "net_moment_μB_per_formula_unit": 0.0}, "structure": {"cell": {"a": 10.726, "b": 8.114, "c": 7.215}, "sites": [["Sc", "4c", 0.0025, 0.25, 0.0267], ["Sc", "4c", 0.2204, 0.25, 0.3414], ["Sc", "4c", 0.2936, 0.25, 0.85], ["Sc", "8d", 0.0704, 0.0542, 0.6914], ["As", "8d", 0.1729, 0.5078, 0.0664], ["Se", "4c", 0.4822, 0.25, 0.0852]], "relaxed_in": "r²SCAN", "starting_structure": "a calculated one from the Alexandria database"}, "ground_state": {"method": "r²SCAN", "program": "dft", "energy_above_hull_meV_per_atom": 32}, "notes_on_the_results": {"notes": ["No lower state came from starting with parallel or opposed spins. The first, coarse run had moments, which died in the relaxation."]}}